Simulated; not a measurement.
{"formula": "SrTeCl6", "space_group": "R-3", "property": "band gap", "method": {"name": "HSE06, without phonons or spin–orbit coupling, but for the values that name the coupling", "program": "dft", "known_error": "In our tests on 150 semiconductors to which it gave 1 to 4 eV, HSE06 missed the measured gap by 0.3 eV on average, and was up to about 1 eV too narrow in ionic ones."}, "notes": ["The change that spin–orbit coupling makes to the gap is from HSE06 made self-consistent with it.", "In our tests on 16 gaps under 4 eV, HSE06 with the coupling was 0.2 eV narrower than measured on average, and it can be 1 eV narrower in an ionic crystal.", "Coordinates of k are in the reciprocal axes of the conventional cell."], "structure": {"cell": {"a": 6.564, "c": 18.426}, "sites": [["Sr", "3a", 0, 0, 0], ["Te", "3b", 0, 0, 0.5], ["Cl", "18f", -0.0026, 0.3668, 0.0879]], "relaxed_in": "r²SCAN+rVV10", "starting_structure": "a calculated one from the Alexandria database"}, "values": {"band_gap_eV": 3.77, "gap_type": "direct", "valence_top_at": "zone-boundary point k = (0.5, 0, 0.5)", "conduction_bottom_at": "zone-boundary point k = (0.5, 0, 0.5)", "least_direct_gap_eV": 3.77, "band_gap_with_spin_orbit_eV": 3.48, "least_direct_gap_with_spin_orbit_eV": 3.48}, "ground_state": {"method": "r²SCAN+rVV10", "program": "dft", "energy_above_hull_meV_per_atom": 67, "band_gap_eV": 3.2, "band_gap_with_spin_orbit_eV": 2.94, "magnetic_order": "none"}, "notes_on_the_results": {"notes": ["The valence bands are as high at a point near k = (0.36, 0, 0.1), to within 0.01 eV."]}, "run_times": {"this_property": ["HSE06 single point with band energies, 2 runs (8 atoms): 17 s (16 k-points, bands at 3 k-points) and 20 s (25 k-points, bands at 5 k-points) on 16 vCPUs (Intel Xeon).", "HSE06+SOC single point with band energies (8 atoms, 16 k-points, bands at 3 k-points): 1.7 min on 16 vCPUs (Intel Xeon).", "Together these used 37 vCPU-minutes."]}}